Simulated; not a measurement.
{"guest": "Si", "face": "RuAl(110)", "about": "Si in place of Al, from the face inwards. That bears on whether it gathers at the face of a growing film of RuAl, or is buried in it. The face was cut from the crystal with a = 2.99 Å, with Al and Ru outermost. In r²SCAN+rVV10 a thinner clean slab has a lower magnetic state, which isn't used.", "method": "Plane-wave PAW DFT in VASP 6.6.1, with its usual datasets at 450 eV. rev-vdW-DF2 made the structures, from the proposals of the learned potential PET-MAD. RPBE, BEEF-vdW and r²SCAN+rVV10 are single points on those, with all lengths scaled to each one's own lattice. The face is an ideal one, in a small cell with no other defect, and energies are electronic unless they say otherwise. The slab is Al36Ru36, 10.6 Å thick with its lowest 24 atoms held, in a cell of 0.76 nm² by 24.1 Å. Its k-mesh is 3×3 for structures and 4×4 shifted for energies, which are extrapolated from a Gaussian smearing of 0.2 eV, and have a dipole correction. The slab's runs have no spin, and each state was tested for a magnet from one start in rev-vdW-DF2. Against rev-vdW-DF2's, lengths are +1.0% in RPBE, +0.6% in BEEF-vdW, -0.4% in r²SCAN+rVV10. The guest is counted from solid Si, and the atom that it replaces from solid Al, which needn't be in equilibrium with this compound.", "search": "One Al atom was replaced in each of 3 of its planes. At each site, PET-MAD relaxed 32 starts up to 1.5 Å off the site, and DFT the lowest one or two that stayed within 2.4 Å of it and left the other atoms on theirs. Any structure in which whole planes of the film had slid was set aside, even if lower, since these values are for the unfaulted film. The guest may be lower between the atoms, on top of the face, or where a neighbour has filled the site, none of which is sought here, and nor is any barrier.", "known_errors": ["Our check against measurements, mostly quoted ones, had only lone atoms in pure metals, with no halogen and only two on a lattice site. It added the interstitials' zero-point energies. For the deepest H's energy against the enthalpy of solution in the bulk, in 14 cases (H), rev-vdW-DF2 was off by a mean 0.11 eV (24% of their mean size), and by 21% in the changes between them, which met our mark. The first figure is 42% in RPBE, 52% in BEEF-vdW and 23% in r²SCAN+rVV10. For the face's state against the deepest, beside the enthalpy of segregation, in 15 cases (C, S, Si and H), rev-vdW-DF2 was off by a mean 0.29 eV (23% of their mean size), and by 56% in the changes between them, which missed our mark. The first figure is 25% in RPBE, 25% in BEEF-vdW and 30% in r²SCAN+rVV10. Those on a lattice site were off by 0.70 eV (50%) and 0.75 eV (79%), against measurements that we had marked beforehand as weak.", "In random samples, the differences between a case's states and tops moved by a mean 0.01 eV (1% of their mean size) and at most 0.10 eV, in 174 cases, with two more k-points each way in rev-vdW-DF2. Lone atoms' formation energies then moved by a mean 0.01 eV (1% of their mean size) and at most 0.14 eV, in 171 cases. The Bader charges' grid wasn't tested.", "Our DFT code, a second code with its own datasets, differed on the energies between states and tops by a mean 0.02 eV (1% of their mean size) and at most 0.14 eV, in 122 cases, and in r²SCAN+rVV10 by a mean 0.02 eV (1% of their mean size) and at most 0.15 eV, in 122 cases. It didn't repeat the formation energies.", "On lattice sites, a larger slab moved those differences in rev-vdW-DF2 by a mean 0.11 eV (13% of their mean size) and at most 0.53 eV, in 18 cases, and the formation energies by a mean 0.09 eV (5% of their mean size) and at most 0.59 eV, in 20 cases.", "Between the atoms, a larger slab moved those differences in rev-vdW-DF2 by a mean 0.08 eV (4% of their mean size) and at most 0.37 eV, in 9 cases, and the formation energies by a mean 0.05 eV (4% of their mean size) and at most 0.20 eV, in 9 cases.", "With three times the starts, on the same potential, 1 of 119 states and 1 of 15 tops were new or over 0.05 eV lower."], "sites": [{"site_under_the_outermost_atoms_Å": 0.0, "the_guest_lies": "in the site", "formation_energy_eV": {"rev-vdW-DF2": -0.4, "RPBE": -0.45, "BEEF-vdW": -0.4, "r²SCAN+rVV10": -0.5, "range": "0.10 eV, 23% of their mean size", "signs": "agree"}, "energy_over_that_at_4.2_Å_eV": {"rev-vdW-DF2": -0.04, "RPBE": -0.09, "BEEF-vdW": -0.07, "r²SCAN+rVV10": -0.08, "range": "0.05 eV, of values near zero", "signs": "agree"}, "in_rev-vdW-DF2": {"move_off_the_site_Å": 0.14, "height_over_the_clean_face's_outermost_atoms_Å": -0.14, "nearest_neighbours_Å": {"Ru": [2.47, 2.47, 2.51, 2.51, 2.51, 2.51], "Al": [2.92, 2.93]}, "bader_charge_e": 0.44, "largest_move_of_a_film_atom_Å": 0.09, "it_and_its_neighbours_Å": "Si 0.00 0.00 -0.14; Ru -0.50 1.40 -2.12; Ru 0.50 -1.40 -2.12; Ru -1.45 -2.05 -0.02; Ru 1.44 2.05 -0.02; Ru 2.41 -0.69 -0.02; Ru -2.41 0.69 -0.02; Al 2.01 0.71 -2.15; Al -2.01 -0.71 -2.15"}}, {"site_under_the_outermost_atoms_Å": 2.1, "the_guest_lies": "in the site", "formation_energy_eV": {"rev-vdW-DF2": -0.36, "RPBE": -0.35, "BEEF-vdW": -0.31, "r²SCAN+rVV10": -0.39, "range": "0.08 eV, 23% of their mean size", "signs": "agree"}, "energy_over_that_at_4.2_Å_eV": {"rev-vdW-DF2": 0.0, "RPBE": 0.01, "BEEF-vdW": 0.02, "r²SCAN+rVV10": 0.03, "range": "0.03 eV, of values near zero", "signs": "too near zero to tell"}, "in_rev-vdW-DF2": {"move_off_the_site_Å": 0.04, "height_over_the_clean_face's_outermost_atoms_Å": -2.16, "nearest_neighbours_Å": {"Ru": [2.5, 2.5, 2.5, 2.5, 2.54, 2.54, 2.54, 2.54], "Al": [2.99, 2.99, 3.04, 3.04]}, "bader_charge_e": 0.69, "largest_move_of_a_film_atom_Å": 0.12, "it_and_its_neighbours_Å": "Si 0.00 0.00 -2.16; Ru -0.48 1.34 -0.11; Ru 0.48 -1.34 -0.11; Ru 0.49 -1.38 -4.19; Ru -0.49 1.38 -4.19; Ru -2.44 0.69 -2.12; Ru 2.44 -0.69 -2.12; Ru 1.47 2.07 -2.13; Ru -1.47 -2.07 -2.13; Al 2.02 0.71 -4.25; Al -2.02 -0.71 -4.25; Al -1.01 2.87 -2.13; Al 1.01 -2.87 -2.13"}}, {"site_under_the_outermost_atoms_Å": 4.2, "the_guest_lies": "in the site", "formation_energy_eV": {"rev-vdW-DF2": -0.36, "RPBE": -0.36, "BEEF-vdW": -0.33, "r²SCAN+rVV10": -0.42, "range": "0.09 eV, 24% of their mean size", "signs": "agree"}, "in_rev-vdW-DF2": {"move_off_the_site_Å": 0.01, "height_over_the_clean_face's_outermost_atoms_Å": -4.23, "nearest_neighbours_Å": {"Ru": [2.52, 2.52, 2.54, 2.54, 2.54, 2.54, 2.54, 2.54], "Al": [3.01, 3.02, 3.03, 3.03, 3.03, 3.03]}, "bader_charge_e": 0.61, "largest_move_of_a_film_atom_Å": 0.07, "it_and_its_neighbours_Å": "Si 0.00 0.00 -4.23; Ru -0.49 1.38 -2.18; Ru 0.49 -1.38 -2.18; Ru 2.44 -0.69 -4.23; Ru -2.44 0.69 -4.23; Ru -1.47 -2.07 -4.23; Ru 1.47 2.07 -4.23; Ru -0.49 1.38 -6.30; Ru 0.49 -1.38 -6.30; Al -2.02 -0.71 -2.10; Al 2.02 0.71 -2.10; Al 1.01 -2.86 -4.23; Al -1.01 2.86 -4.23; Al 2.02 0.71 -6.37; Al -2.02 -0.71 -6.37"}}], "run_times": ["rev-vdW-DF2 single points on a crystal at several volumes in VASP, 3 runs (1 to 2 atoms): 364 to 395 s each on 16 vCPUs (AMD EPYC).", "RPBE single points on a crystal at several volumes in VASP, 3 runs (1 to 2 atoms): 19 to 29 s each on 16 vCPUs (AMD EPYC).", "BEEF-vdW single points on a crystal at several volumes in VASP, 3 runs (1 to 2 atoms): 347 to 395 s each on 16 vCPUs (AMD EPYC).", "r²SCAN+rVV10 single points on a crystal at several volumes in VASP, 3 runs (1 to 2 atoms): 96 to 367 s each on 16 vCPUs (AMD EPYC).", "a search with the learned potential PET-MAD, 4 runs (72 atoms): 41 to 60 s each on 16 vCPUs (AMD EPYC, Intel Xeon).", "rev-vdW-DF2 relaxation of a slab in VASP, with the learned potential PET-MAD choosing the steps, 5 runs (72 atoms): 670 to 992 s each on 16 vCPUs (AMD EPYC, Intel Xeon).", "rev-vdW-DF2 single point on a slab in VASP, with Bader's charges by critic2, 4 runs (72 atoms): 578 to 880 s each on 16 vCPUs (AMD EPYC, Intel Xeon).", "RPBE, BEEF-vdW and r²SCAN+rVV10 single points on a slab in VASP, 4 runs (72 atoms): 2,503 to 7,084 s each on 16 vCPUs (AMD EPYC, Intel Xeon).", "rev-vdW-DF2 test for spin in VASP, 4 runs (72 atoms): 2,174 to 4,623 s each on 16 vCPUs (AMD EPYC, Intel Xeon)."]}